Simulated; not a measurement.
{"formula": "Zr3C2N", "space_group": "P-3m1", "property": "surface energy and work function", "of": {"face": "(1 0 -1 1)", "termination": "half a plane of Zr, with C at 0.43 Å, Zr at 0.91 Å and N at 1.35 Å beneath it as cut"}, "method": {"name": "r²SCAN on a slab", "program": "dft", "known_error": "In our r²SCAN tests, work functions were 0.2 eV too low on average and up to 0.7 (37 faces of 16 crystals), and five elements' mean surface energies within 21% of measurement; compounds' are untested."}, "notes": ["The surface stress is rough: in our test on one face of a metal, it went from 0.8 to 1.9 N/m with the mesh and the thickness.", "The cut leaves half of one plane on each side, and a face that ends in a whole plane can have very different values.", "The cut breaks 42.3 Zr–Zr (3.28 to 3.35 Å), 17.6 Zr–C (2.29 to 2.36 Å) and 7.0 Zr–N (2.35 Å) bonds per nm², for the two new faces together.", "The slab is bare and stoichiometric. A learned potential (PET-OMat) chose its cut and starting positions, from which r²SCAN relaxed it. A reconstruction may have been missed, and no other thickness was tried."], "structure": {"cell": {"a": 3.304, "c": 8.099}, "sites": [["Zr", "1a", 0, 0, 0], ["Zr", "2d", "1/3", "2/3", 0.3298], ["C", "2d", "1/3", "2/3", 0.8277], ["N", "1b", 0, 0, 0.5]], "relaxed_in": "r²SCAN", "starting_structure": "a calculated one from the Open Quantum Materials Database", "slab": {"atoms": 60, "thickness_A": 13.5, "surface_cell": {"a": 6.61, "b": 8.75, "gamma": 79.1}}}, "values": {"surface_energy_J_per_m2": 2.5, "work_function_eV": 2.4, "tensile_surface_stress_averaged_over_directions_N_per_m": 1.0, "outer_atoms_move_out_from_slab_middle_A": {"Zr": -0.05}}, "ground_state": {"method": "r²SCAN", "program": "dft", "energy_above_hull_meV_per_atom": 2, "magnetic_order": "none"}, "notes_on_the_results": {"notes": ["Another cut of this face gives 2.3 J/m²."]}, "run_times": {"this_property": ["The learned potential PET-OMat, first guess at the structure, which DFT may not use (6 atoms): 7 s on 4 vCPUs (AMD EPYC).", "The learned potential PET-OMat, screening and relaxations of candidate slabs, 3 runs (at most 112 atoms): from 21 s (1 face) to 2.3 min (14 faces) on 16 vCPUs, summing to 3.5 min.", "r²SCAN relaxation in a fixed cell, 4 runs (cell with vacuum): from 27 s (24 atoms, 77 k-points, 6 steps) to 1.9 min (60 atoms, 30 k-points, 5 steps) on 16 vCPUs, summing to 5.2 min.", "r²SCAN single point, 6 runs: from 14 s (24 atoms, 170 k-points, cell with vacuum) to 3.0 min (60 atoms, 63 k-points, cell with vacuum) on 16 vCPUs, summing to 7.5 min.", "r²SCAN single point (6 atoms, 2,856 k-points): 89 s on 4 vCPUs (Intel Xeon).", "Together these used 4.4 vCPU-hours.", "These runs were for 4 cuts of its faces together."]}}